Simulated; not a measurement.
{"formula": "MnAl", "space_group": "P4/mmm", "property": "Raman spectrum", "method": {"name": "harmonic modes at Γ, from force constants by displacements in r²SCAN", "program": "The DFT code, with our own scripts for the modes and their symmetries", "known_error": "In our tests on 8 metals, half of 23 measured Raman lines were met within 2.1%, but three were 13 to 15% off."}, "notes": ["Scattering by magnons is left out.", "The k-points can move a metal's low modes far: in our tests a denser mesh raised one by half in one metal, and made a large imaginary one real in another.", "The remaining notes are on the crystal's structure and ground state.", "r²SCAN can give a metal moments that are too large, or that the real one lacks, and can choose the wrong order.", "r²SCAN's large moments on Mn made several metals' volumes over 5% too large in our tests."], "caution": "The crystal's structure or ground state is in some doubt; see the notes after the results.", "values": {"lines_allowed_by_symmetry": 0, "strongest_line_cm-1": null, "strongest_line_percent_of_area": null, "strongest_line_efficiency_1e-9_per_cm_per_sr": 0, "total_efficiency_1e-9_per_cm_per_sr": 0, "lines": [], "optical_modes_by_where_symmetry_allows_them": {"infrared": "A2u + Eu"}}, "structure": {"cell": {"a": 2.784, "c": 3.584}, "sites": [["Mn", "1a", 0, 0, 0], ["Al", "1d", 0.5, 0.5, 0.5]], "relaxed_in": "r²SCAN", "starting_structure": "a calculated one from the Materials Project"}, "ground_state": {"method": "r²SCAN", "program": "dft", "energy_above_hull_meV_per_atom": 0, "magnetic_order": "antiferromagnetic"}, "notes_on_the_results": {"notes": ["There is no first-order Raman line. Weaker scattering by pairs of phonons isn't calculated.", "A separate calculation of its harmonic spectrum, by frozen waves, found no imaginary mode at its own wavevectors.", "The remaining notes are on the crystal's structure and ground state.", "The crystal's relaxation began in space group Pm-3m with 2 atoms in the primitive cell, and didn't keep that symmetry.", "Against the structure on which the magnetic orders were first compared, the lowest one's relaxation strains the crystal by up to 16.8%."]}, "run_times": {"this_property": ["r²SCAN finite-difference Γ-point phonons with their ground state (4 atoms, 3,888 k-points, spin-polarised): 2.6 min on 16 vCPUs (AMD EPYC)."]}}